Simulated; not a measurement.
{"formula": "KCeBr3", "space_group": "C2/m", "property": "band gap", "method": {"name": "HSE06, without phonons or spin–orbit coupling", "program": "dft", "known_error": "We have no test on such magnets, and in our tests on 44 magnetic insulators of 3d metals HSE06 missed the measured gap by 0.7 eV on average."}, "notes": ["The least direct gap is taken within one spin.", "HSE06's band edges were sought on its k-mesh, at points where the ground state's bands lie at or near their edges, and where its own levels pointed to a narrower gap. So a place that symmetry doesn't fix is usually taken from those bands, and is only rough.", "Coordinates of k are in the reciprocal axes of the conventional cell.", "The remaining notes are on the crystal's structure and ground state.", "r²SCAN+U can choose the wrong magnetic order, or give one to a crystal that really has none."], "caution": "Some of these results are doubtful; see the notes after them.", "values": {"band_gap_eV": 1.0, "gap_type": "between opposite spins", "valence_top_at": "zone-boundary point k = (1, 0, 0)", "conduction_bottom_at": "zone-boundary point k = (1, 0, 0)", "least_direct_gap_eV": 1.21, "least_direct_gap_at": "near k = (1, 0.2, 0)", "sizes_of_the_largest_moments_within_atomic_spheres_μB": {"Ce": 1.35}}, "structure": {"cell": {"a": 15.531, "b": 4.131, "c": 11.614, "beta": 107.06}, "sites": [["K", "4i", 0.0532, 0, 0.3701], ["Ce", "4i", 0.2607, 0, 0.1394], ["Br", "4i", 0.1049, 0, 0.9029], ["Br", "4i", 0.3487, 0, 0.7716], ["Br", "4i", 0.3862, 0, 0.3906]], "relaxed_in": "r²SCAN+U (U = 1 eV on Ce)", "starting_structure": "a calculated one from the Alexandria database"}, "ground_state": {"method": "r²SCAN+U", "program": "dft", "energy_above_hull_meV_per_atom": 31, "band_gap_eV": 0.64, "magnetic_order": "ferromagnetic", "kind_of_order_is_decided_in_this_method": false}, "notes_on_the_results": {"notes": ["The valence top is in the majority spin, and the conduction bottom in the other.", "HSE06's state is the lower of two that were found with the d or f orbitals filled differently, by 22 meV per atom.", "The remaining notes are on the crystal's structure and ground state.", "The lowest calculated mixture of competing phases rests on the fitted energy of Ce, with which that metal's compounds are usually off by 0.1 eV for each of its atoms, and seldom by over 0.3. Alloys and other metal-rich compounds of Ce are left out in r²SCAN+U, and one of them might lower the mixture.", "The magnetic order is undecided, since the lowest states are too close to rank with confidence.", "The gap depends on the order: in r²SCAN+U and on the same k-points, another state, with opposed spins and no net moment, has a gap that is 0.09 eV wider."]}, "run_times": {"this_property": ["HSE06 single point with band energies, with its SCF unconverged (10 atoms, 25 k-points, bands at 6 k-points, spin-polarised): 39 s on 16 vCPUs (Intel Xeon).", "HSE06 single point with band energies, 2 runs (10 atoms, 25 k-points, bands at 6 k-points, spin-polarised): 7.8 to 14 min each on 16 vCPUs (Intel Xeon).", "PBEsol+U single point, 2 runs (10 atoms, 10 k-points, spin-polarised): 37 to 38 s each on 4 vCPUs (Intel Xeon).", "PBEsol+U search for the lowest filling of the orbitals (10 atoms, 10 k-points, spin-polarised, light settings): 3.4 min on 4 vCPUs (Intel Xeon).", "Together these used 6.3 vCPU-hours."]}}